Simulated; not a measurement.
{"formula": "Ca2CuBe2P3", "space_group": "P6_3/mmc", "property": "plasma frequency and Fermi velocity", "method": {"name": "r²SCAN", "program": "The DFT code and BoltzTraP2 26.3.1", "known_error": "In our tests on 28 metals, its plasma frequencies missed the measured ones by 13% in the median and were mostly too high, most of all in the magnets Fe and FeSn, at 1.7 and 2.6 times the measured."}, "notes": ["BoltzTraP2 interpolated the bands from 456 irreducible k-points. The sums over the Fermi surface are at 300 K, without spin–orbit coupling. The plasma frequency is Drude's, unscreened. All electrons are taken to have one mean free path λ, which isn't calculated. Correlations that make electrons heavier are left out."], "caution": "Some of these results are doubtful; see the notes after them.", "values": {"plasma_frequency_eV": 0.47, "rms_fermi_velocity_1e5_m_per_s": 1.95, "resistivity_times_mean_free_path_1e-16_ohm_m2": 489, "lowest_plasma_frequency_eV": 0.22, "highest_plasma_frequency_eV": 0.55, "resistivity_times_mean_free_path_along_best_axis_1e-16_ohm_m2": 365, "resistivity_times_mean_free_path_along_worst_axis_1e-16_ohm_m2": null}, "structure": {"cell": {"a": 3.869, "c": 21.077}, "sites": [["Ca", "4e", 0, 0, 0.1543], ["Cu", "2c", "1/3", "2/3", 0.25], ["Be", "4f", "1/3", "2/3", 0.5381], ["P", "2d", "1/3", "2/3", 0.75], ["P", "4f", "1/3", "2/3", 0.067]], "relaxed_in": "r²SCAN", "starting_structure": "a calculated one, made by putting other elements into a structure from the Materials Project or the Crystallography Open Database and relaxing it with the learned potential PET-OMat"}, "ground_state": {"method": "r²SCAN", "program": "dft", "energy_above_hull_meV_per_atom": 25, "magnetic_order": "none"}, "notes_on_the_results": {"notes": ["The plasma frequency is 0.55 eV in the ab plane and 0.22 along c, with a root mean square of 0.47. On their own k-mesh, these sums have 0.038 states per eV and atom at the Fermi level.", "The resistivity times λ is 365 × 10⁻¹⁶ Ω m² in the ab plane and 1500 along c, with a harmonic mean of 489. A product of over 999 isn't given as a value, since it is only rough, and the k-mesh's noise can make it far too low.", "In this method it has few carriers, whose number rests on a slight overlap of the bands, so these figures are only rough.", "The remaining notes are on the crystal's structure and ground state.", "The ground state's bands, in r²SCAN, touch or overlap only slightly, and that functional can close a real gap."]}, "run_times": {"this_property": ["r²SCAN single point with band energies, 7 runs (16 atoms, 200 k-points): from 7 s (bands at 38 k-points) to 29 s (bands at 456 k-points) on 16 vCPUs (Intel Xeon), summing to 2.1 min.", "BoltzTraP2, band interpolation and Boltzmann transport, 4 runs (16 atoms, 8 bands): from 3 s (38 irreducible k-points) to 5 s (456 irreducible k-points) on 4 vCPUs (Intel Xeon), summing to 14 s.", "Together these used 34 vCPU-minutes."]}}